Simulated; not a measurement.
{"material": "amorphous Si₂₉Se₇₁", "family": "selector and phase-change alloys", "design": {"base": "Se", "second": "Si", "second_percent": 29, "third": null, "third_percent": 0, "fourth": null, "fourth_percent": 0}, "nominal_atomic_percent": {"Se": 71.0, "Si": 29.0}, "method": "One cell of this glass, which learned potentials quenched from the melt and DFT then relaxed. One cell's values scatter about the glass's. The melts were cooled under a load, which was chosen to bring six trial glasses near their measured densities. So fast a quench leaves more disorder than a real glass has, and the composition may really crystallise or unmix. The cells were relaxed in r²SCAN+rVV10 at one k-point, without spin, first by VASP and then more tightly by our DFT code, which moved this cell's atoms by up to 0.77 Å. The density, the neighbours, the spectrum and HSE06's levels are our DFT code's, of the cells as it left them. The moduli, the formation energy and any dielectric constant are VASP's, of the cells as VASP had left them. A cell counts as relaxed if no force is over 0.15 eV/Å. A learned potential proposes how the ions follow a strain or a field, and directions in which it slides are pinned. That can leave one cell's modulus a fifth too high. The moduli are Voigt's averages, an upper bound. Neighbours are counted within 0.4 Å of the sum of their covalent radii but not across four-membered rings, and their means are over the atoms. The mean bond length averages each kind of bond's median. The formation energy is from the elements' crystals and molecules, whose runs had their own cutoff and k-meshes, with no correction. The electrons' responses are plain r²SCAN's. The spectrum is our DFT code's, of independent electrons on a 2×2×2 mesh, with the empty bands raised by HSE06's shift. Tauc's line is fitted where α is 100,000 to 400,000 per cm. The index is at 1550 nm, from that spectrum alone. The index leaves out the defects' absorption, below the Tauc gap or under 0.25 eV in r²SCAN. From that cut up to the foot of the range of Tauc's fit, or to 0.2 eV above the cut if that is higher, ε₂ is capped by a curve of Tauc's form, (1 − cut/E)², which is scaled to meet the spectrum there, so that ε₂ falls to zero with no step. That shape is a choice. The cut, and the share of ε₂ that the cap keeps, are the whole glass's. A nearly gapless cell's index can be a fifth from the others'. In plain r²SCAN this cell's gap is 0.83 eV at Γ, but 0.77 eV on the spectrum's mesh, so a gap at Γ overstates its band gap.", "check_against_measurements": {"summary": "Against measurements on chalcogenide films and glasses, this method's mean error, and its root-mean-square error in a change, were: density 3% low and 4% (32 cases, and 1 with no value); Young's modulus 14% low and 20% (32 cases); index 7% high and 11% (18 cases); dielectric constant κ 4% high and 24% (8 cases, and 2 with no value); Tauc gap 22% low and 29% (27 cases). Over amorphous materials of all sorts, they were 1% high and 2% for 50 bond lengths, and 1% high and 13% for 53 coordination numbers. Between like materials the Tauc gap did no better than predicting no change. There were too few cases to judge dielectric constant κ. No formation energy or thermal conductivity was compared. The check didn't have the cap on the spectrum, or our DFT code's relaxation, spectra and levels, so the errors with those are untested.", "properties": {"density": {"bar": "met", "least_change_taken_as_resolved": "10%"}, "Young's modulus": {"bar": "missed, with an error in a change of 20%, against a bar of 13% and 44% for predicting no change", "least_change_taken_as_resolved": "22%"}, "refractive index": {"bar": "missed, with an error in a change of 11%, against a bar of 3.5% and 22% for predicting no change", "least_change_taken_as_resolved": "13%"}, "mean bond length": {"bar": "missed, with an error in a change of 2.7% among films, against a bar of 2% and 22% for predicting no change", "least_change_taken_as_resolved": "4%"}, "mean coordination number": {"bar": "missed, with an error in a change of 13% (15% among films), against a bar of 10% and 69% for predicting no change", "least_change_taken_as_resolved": "17%"}}, "failed": {"Tauc gap, between like materials": "an error in a change of 29%, against a bar of 9% and 24% for predicting no change"}}, "atoms_in_the_cell": {"Se": 71, "Si": 29}, "density_g_per_cm3": 3.278, "youngs_modulus_gpa": null, "mean_coordination": 2.58, "mean_bond_length_angstrom": 2.296, "formation_energy_ev_per_atom": -0.341, "refractive_index": 2.087, "tauc_gap_ev": 2.265, "bulk_modulus_gpa": null, "shear_modulus_gpa": null, "hse06_gap_between_levels_at_gamma_ev": 1.383, "failures": ["It gave no response to a field. As VASP had left it, its gap in r²SCAN is under 0.25 eV, which is too narrow for a finite field."], "structure_from_the_learned_potential": {"cubic_cell_side_angstrom": 14.755, "positions_angstrom": {"Se": [[5.779, 0.901, 1.238], [5.654, 14.535, 4.963], [4.343, 9.535, 13.817], [5.658, 4.571, 2.839], [7.066, 14.387, 10.108], [1.639, 4.678, 9.808], [1.227, 8.897, 4.3], [13.857, 4.371, 4.201], [13.065, 11.238, 9.554], [10.848, 14.21, 10.146], [3.667, 3.5, 2.209], [4.879, 5.639, 7.835], [2.787, 12.437, 8.186], [3.321, 8.949, 8.232], [8.996, 11.403, 8.636], [1.526, 6.296, 2.61], [1.158, 2.561, 6.604], [8.604, 9.465, 7.425], [13.43, 4.989, 7.992], [4.468, 10.47, 5.232], [13.49, 9.311, 12.683], [8.626, 0.135, 6.972], [14.274, 2.477, 0.441], [10.519, 8.256, 14.022], [11.482, 14.745, 14.699], [4.879, 12.117, 2.048], [4.235, 5.633, 14.181], [6.263, 12.86, 13.555], [11.282, 2.933, 2.202], [7.058, 7.881, 0.789], [0.733, 10.615, 5.872], [10.834, 7.181, 3.1], [7.15, 3.426, 6.119], [5.302, 11.248, 10.498], [10.946, 3.736, 13.556], [0.005, 8.05, 9.409], [13.027, 8.07, 3.588], [4.475, 1.769, 8.166], [7.102, 4.099, 1.066], [4.694, 7.527, 10.965], [13.83, 0.258, 8.532], [10.668, 9.168, 6.214], [7.041, 6.48, 8.307], [7.886, 5.875, 12.779], [13.703, 1.836, 11.756], [2.764, 0.201, 2.898], [8.48, 10.897, 0.702], [13.106, 6.051, 0.664], [1.724, 6.214, 6.346], [8.21, 0.989, 13.455], [1.958, 10.089, 2.394], [1.784, 10.739, 11.386], [13.088, 5.721, 11.692], [10.995, 3.007, 9.899], [1.425, 7.16, 12.902], [8.718, 13.256, 1.754], [2.08, 13.267, 4.428], [7.734, 7.004, 4.688], [2.724, 3.184, 4.488], [7.797, 9.51, 12.017], [13.491, 14.615, 3.071], [12.26, 11.073, 0.974], [4.66, 1.28, 12.013], [10.599, 11.694, 12.443], [11.756, 12.789, 6.57], [10.229, 5.476, 6.619], [8.562, 12.063, 4.881], [8.931, 0.703, 3.233], [14.096, 12.961, 12.767], [7.022, 3.407, 9.952], [14.746, 13.609, 1.341]], "Si": [[12.634, 1.231, 1.47], [1.304, 4.965, 4.49], [3.32, 11.515, 3.568], [3.259, 10.726, 9.642], [12.358, 13.261, 8.732], [7.975, 5.527, 6.43], [0.879, 4.484, 7.642], [0.606, 8.797, 11.473], [14.413, 5.825, 9.844], [7.94, 14.288, 4.844], [9.474, 12.782, 6.818], [9.964, 7.248, 5.185], [5.537, 9.441, 11.869], [5.854, 3.573, 8.004], [12.491, 3.878, 0.498], [3.677, 7.515, 12.997], [7.336, 14.296, 0.241], [8.302, 7.96, 13.631], [2.836, 10.633, 6.789], [12.973, 13.025, 0.014], [5.764, 1.51, 10.033], [6.517, 14.721, 12.288], [12.269, 3.598, 11.701], [4.93, 14.283, 2.813], [12.371, 1.172, 10.033], [6.483, 5.901, 14.573], [13.995, 6.141, 2.78], [12.794, 11.331, 11.838], [10.429, 10.54, 14.439]]}}, "structure_relaxed_by_dft": {"cubic_cell_side_angstrom": 14.818, "positions_angstrom": {"Se": [[5.685, 0.896, 0.979], [5.482, 0.187, 4.858], [4.297, 9.475, 13.915], [6.851, 3.769, 3.103], [6.796, 14.453, 9.835], [1.732, 4.475, 9.952], [1.485, 8.863, 4.37], [14.157, 4.15, 4.229], [12.861, 11.225, 9.49], [10.681, 14.269, 10.189], [4.636, 3.554, 2.825], [4.935, 5.876, 7.828], [2.689, 12.438, 8.334], [3.212, 8.94, 8.215], [8.66, 11.689, 8.245], [1.859, 6.078, 2.785], [1.103, 2.36, 6.657], [8.487, 9.981, 6.657], [13.552, 4.704, 8.176], [4.573, 10.726, 5.403], [13.364, 9.193, 12.604], [8.556, 0.578, 6.962], [14.436, 2.441, 0.356], [10.401, 8.281, 14.334], [11.519, 14.817, 14.782], [5.13, 12.225, 2.18], [4.212, 5.554, 14.439], [6.017, 12.851, 13.344], [11.556, 2.875, 2.316], [6.989, 7.832, 0.897], [0.79, 10.648, 5.791], [11.262, 6.889, 3.382], [7.488, 3.746, 6.387], [5.234, 11.1, 10.512], [11.02, 3.8, 13.788], [0.085, 7.829, 9.518], [13.446, 7.892, 3.796], [4.502, 2.056, 8.003], [7.59, 4.048, 0.817], [4.583, 7.398, 11.105], [13.769, 0.185, 8.753], [10.674, 9.649, 5.72], [7.029, 6.808, 8.453], [7.799, 5.87, 12.896], [13.609, 1.693, 11.931], [2.691, 0.099, 2.624], [8.42, 11.046, 0.714], [13.38, 6.002, 0.806], [1.776, 6.052, 6.523], [8.042, 0.885, 13.13], [2.314, 9.975, 2.443], [1.667, 10.657, 11.432], [13.245, 5.573, 11.855], [10.945, 3.006, 10.115], [1.362, 7.143, 13.128], [8.579, 13.313, 1.333], [2.096, 13.309, 4.274], [7.993, 7.098, 4.727], [2.858, 2.96, 5.06], [7.715, 9.457, 12.148], [13.742, 14.589, 2.947], [12.212, 11.119, 0.902], [4.439, 1.222, 11.837], [10.51, 11.592, 12.405], [11.628, 13.103, 6.578], [10.366, 6.124, 7.148], [8.618, 12.849, 4.581], [8.483, 1.589, 3.239], [13.993, 12.901, 12.687], [6.892, 3.515, 10.112], [0.005, 13.527, 1.123]], "Si": [[12.83, 1.185, 1.421], [1.51, 4.762, 4.649], [3.482, 11.579, 3.599], [3.155, 10.653, 9.694], [12.204, 13.321, 8.79], [8.158, 5.915, 6.683], [0.95, 4.328, 7.796], [0.543, 8.689, 11.574], [14.552, 5.612, 10.004], [7.764, 0.153, 4.837], [9.344, 13.259, 6.697], [10.199, 7.468, 5.289], [5.446, 9.339, 11.947], [5.928, 3.841, 8.078], [12.676, 3.86, 0.574], [3.63, 7.423, 13.172], [7.129, 14.315, 14.695], [8.218, 7.939, 13.78], [2.819, 10.712, 6.843], [12.954, 13.048, 14.725], [5.626, 1.615, 9.93], [6.292, 14.693, 12.03], [12.272, 3.522, 11.9], [4.898, 14.452, 2.698], [12.261, 1.117, 10.2], [6.463, 5.842, 14.753], [14.361, 5.981, 2.887], [12.717, 11.239, 11.788], [10.403, 10.587, 14.453]]}}, "structure_as_vasp_had_left_it": {"cubic_cell_side_angstrom": 14.779, "positions_angstrom": {"Se": [[5.517, 0.994, 1.247], [5.508, 14.623, 5.021], [4.301, 9.498, 13.901], [6.355, 4.305, 2.92], [7.016, 14.432, 10.157], [1.733, 4.478, 9.706], [1.223, 8.887, 4.392], [14.098, 4.176, 4.05], [13.006, 11.181, 9.502], [10.825, 14.198, 10.139], [4.126, 3.969, 2.414], [4.905, 5.705, 7.959], [2.776, 12.45, 8.248], [3.416, 8.977, 8.193], [8.944, 11.476, 8.64], [1.64, 6.323, 2.567], [1.306, 2.425, 6.404], [8.634, 9.602, 7.29], [13.559, 4.821, 7.883], [4.415, 10.618, 5.183], [13.451, 9.174, 12.559], [8.554, 0.259, 7.005], [14.282, 2.444, 0.319], [10.513, 8.281, 14.178], [11.472, 14.662, 14.688], [4.524, 12.354, 1.965], [4.287, 5.585, 14.186], [6.136, 12.922, 13.632], [11.319, 2.891, 2.147], [7.073, 7.837, 0.842], [0.699, 10.604, 5.965], [10.973, 6.966, 3.236], [7.251, 3.541, 6.258], [5.265, 11.285, 10.584], [10.967, 3.78, 13.509], [0.14, 7.894, 9.346], [13.163, 7.907, 3.704], [4.495, 1.848, 8.185], [7.342, 4.039, 0.828], [4.727, 7.556, 11.012], [13.843, 0.16, 8.549], [10.673, 9.35, 6.016], [7.051, 6.585, 8.445], [7.892, 5.996, 12.724], [13.685, 1.731, 11.766], [2.534, 0.38, 3.221], [8.571, 11.013, 0.789], [13.161, 6.018, 0.654], [1.835, 6.109, 6.318], [8.069, 1.036, 13.51], [1.788, 10.134, 2.46], [1.756, 10.644, 11.369], [13.219, 5.613, 11.599], [11.042, 2.977, 9.858], [1.44, 7.077, 12.897], [8.517, 13.415, 1.81], [1.841, 13.284, 4.514], [7.818, 7.039, 4.777], [3.087, 3.339, 4.597], [7.773, 9.63, 12.157], [13.584, 14.638, 2.973], [12.388, 11.039, 0.914], [4.544, 1.281, 12.007], [10.635, 11.643, 12.45], [11.649, 12.855, 6.559], [10.284, 5.704, 6.917], [8.43, 12.208, 4.924], [8.69, 0.85, 3.244], [14.137, 12.877, 12.708], [7.015, 3.438, 10.072], [0.055, 13.671, 1.206]], "Si": [[12.661, 1.187, 1.372], [1.438, 4.946, 4.402], [3.148, 11.597, 3.576], [3.27, 10.707, 9.659], [12.316, 13.227, 8.722], [8.039, 5.658, 6.597], [0.982, 4.318, 7.54], [0.606, 8.69, 11.433], [14.543, 5.665, 9.754], [7.802, 14.425, 4.91], [9.374, 12.903, 6.863], [10.051, 7.291, 5.27], [5.512, 9.481, 11.959], [5.891, 3.655, 8.111], [12.509, 3.853, 0.438], [3.677, 7.489, 13.023], [7.135, 14.418, 0.287], [8.315, 8.03, 13.704], [2.833, 10.683, 6.808], [13.044, 13.005, 14.718], [5.729, 1.55, 10.08], [6.408, 14.755, 12.323], [12.307, 3.531, 11.674], [4.702, 14.446, 2.895], [12.372, 1.107, 10.022], [6.529, 5.918, 14.541], [14.118, 6.053, 2.73], [12.813, 11.247, 11.797], [10.489, 10.582, 14.494]]}}, "notes_on_the_results": {"why_null": "Values of youngs_modulus_gpa, bulk_modulus_gpa and shear_modulus_gpa that aren't known to be sound are left out."}, "run_times": ["melt and quench on a learned NEP in LAMMPS, and an anneal on PET-MAD-S 1.6, 6 runs (100 atoms): 915 to 1,177 s each on 4 vCPUs (AMD EPYC).", "r²SCAN+rVV10 relaxation in our DFT code, 6 runs (100 atoms): 65 to 694 s each on 8 vCPUs (AMD EPYC, Intel Xeon).", "r²SCAN optical spectrum and HSE06 levels in our DFT code, 6 runs (100 atoms): 97 to 210 s each on 16 vCPUs (AMD EPYC, Intel Xeon)."]}